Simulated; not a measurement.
{"material": "Ca on AlGaSb₂(001)", "family": "semiconductors under one contact", "design": {"semiconductor": "AlGaSb2", "face": "(001)", "contact": "Ca"}, "name": "Ca on AlGaSb₂(001)", "semiconductor": "AlGaSb2", "semiconductor_face": "(001)", "contact": "Ca", "contact_structure": "fcc", "contact_space_group": "Fm-3m", "spin": "none, so any magnetic order is left out", "terminating_element": null, "segregated_element": null, "method": "Periodic cells of alternating semiconductor and contact, each with two interfaces and its own orientation of the contact, which takes the strain. The learned potential PET-MAD chose each cell's endings and arrangement. Our DFT code then relaxed all but the semiconductor's middle in r²SCAN (PAW, 480 eV). A barrier joins r²SCAN's Fermi level to the bulk's HSE06 band edges through the electrostatic potential in that middle, with spin–orbit coupling in the valence edge. It and the interface energy are means of the cell's two interfaces. The interface energy is against the bulk semiconductor and the strained contact, whose strain energy is the learned potential's, at the chemical potentials given, which are in the middle of any range that is left free, and against the pure element for any added atoms. That with no reservoir has each cell at the potentials that favour it least, of those that the two crystals allow with the difference between the two mixed elements held as given. A relaxation has settled once its forces are under 0.12 eV/Å and the next step promises under 0.03 eV, or once they are under 0.35 eV/Å and two steps have gained under 0.03 eV.", "check_against_measurements": {"summary": "The calculated electron barriers were compared with 84 published values, for cleanly laid metals and a few silicides on 16 semiconductors, and their difference between two semiconductors under one contact was 0.42 eV off (root mean square), or 0.38 eV without two partly finished cases. Diamond, SiC, GaN and ZnO were then set aside, as their barriers had been 0.6 to 1.2 eV off in separate checks of changing the contact, and on the other eleven it was 0.30 eV off, against 0.58 eV for predicting none, with barriers that were 0.16 eV too low on average, and nearly 0.4 eV on ZnS, ZnTe and CdTe. The difference between two contacts on one III–V crystal was worse than predicting none, and so was that between two nitrides or other such compounds on Si or Ge. On Ge, counting a later comparison, six of the seven contacts that were calculated under 0.35 eV measure 0.49 to 0.60. The ordered alloys, InAs, GaSb, AlSb, AlP, BP, BAs, BeTe, CdSe, the polar faces of CdS, compound contacts on any of these but Si and Ge, hole barriers, interface energies and the effect of changing the face are unchecked.", "properties": {"electron barrier": {"bar": "missed, with an error in a change of 0.42 eV, against a bar of 0.40 and 1.50 for predicting no change, once two partly finished cases are counted", "least_change_taken_as_resolved": "0.45 eV"}}, "failed": {"a barrier's change between two contacts on one III–V crystal": "an error in a change of 0.22 eV, against a bar of 0.40 and 0.17 for predicting no change", "a barrier's change between two nitrides or other such compounds on Si or Ge": "an error in a change of 0.36 eV, against a bar of 0.40 and 0.26 for predicting no change"}}, "notes": ["every interface is clean and at 0 K; the search lets the outer 3 to 4 Å of each crystal mix, which for a reactive metal can take up most or all of the contact, as that may be only 11 Å thick", "the search is short and can miss the lowest arrangement, and the barriers have no image lowering or band bending", "the k-mesh is shifted to leave out the zone's centre, so states at a band's very edge aren't sampled; a negative barrier means that the Fermi level lies in the band, and its size is rough", "VASP supplied the band edges' small steps from the k-mesh to the true extrema, and the spin–orbit shift", "the two mixed elements' chemical potentials differ as the energies of formation of AlSb and GaSb do, or as nearly as the contact allows", "AlGaSb₂ is an ordered crystal, which stands for the alloy with equal parts", "a parent compound's calculated gap is 0.2 to 0.4 eV too narrow, so this crystal's is probably narrower than the real alloy's"], "caution": "Some of these results are doubtful; see the notes after them.", "electron_barrier_eV": 0.07, "hole_barrier_eV": 0.78, "hse06_band_gap_eV": 0.85, "interface_energy_J_per_m2": -2.6, "interface_energy_with_no_reservoir_J_per_m2": -2.43, "values_are": "means over the cells", "cells_without_a_result": 0, "barrier_standard_error_eV": 0.33, "barrier_standard_error_is": "from the difference between a cell's two interfaces", "chemical_potentials_against_the_elements_eV": {"Al": -0.3, "Ga": -0.23, "Sb": -0.23, "Ca": 0.0}, "cells": [{"contact_face": "(100)", "contact_strains_percent": [-1.0, -1.0], "area_angstrom2": 76.0, "formula": "Al16Ca24Ga16Sb39", "electron_barrier_eV": 0.07, "hole_barrier_eV": 0.78, "interface_energy_J_per_m2": -2.6, "rough_electron_barriers_at_the_semiconductors_upper_and_lower_faces_from_the_field_in_its_middle_eV": [0.4, -0.26], "depth_of_the_deepest_atom_whose_bonding_differs_from_the_bulks_angstrom": 4.6, "k_mesh": [4, 4, 1], "largest_force_eV_per_angstrom": 0.104, "relaxation_settled": true, "thickest_mixed_layer_angstrom": 7.2, "contact_atoms": 24, "contact_atoms_over_3.6_angstrom_from_the_semiconductors": 0, "structure_from_the_learned_potential": {"lattice_angstrom": [[8.716, 0.0, 0.0], [0.0, 8.716, 0.0], [0.369, -3.083, 38.688]], "species": ["Sb", "Sb", "Ca", "Ca", "Ca", "Ca", "Ca", "Sb", "Sb", "Sb", "Sb", "Ca", "Ca", "Ca", "Ca", "Al", "Al", "Al", "Al", "Sb", "Sb", "Sb", "Sb", "Ga", "Ga", "Ga", "Ga", "Sb", "Sb", "Sb", "Sb", "Al", "Al", "Al", "Al", "Sb", "Sb", "Sb", "Sb", "Ga", "Ga", "Ga", "Ga", "Sb", "Sb", "Sb", "Sb", "Al", "Al", "Al", "Al", "Sb", "Sb", "Sb", "Sb", "Ga", "Ga", "Ga", "Ga", "Sb", "Sb", "Sb", "Sb", "Al", "Al", "Al", "Al", "Sb", "Sb", "Ga", "Sb", "Sb", "Ca", "Ga", "Ga", "Ca", "Ca", "Ca", "Ca", "Ga", "Sb", "Sb", "Sb", "Ca", "Ca", "Ca", "Ca", "Ca", "Sb", "Sb", "Ca", "Ca", "Ca", "Ca", "Ca"], "cartesian_positions_angstrom": [[7.864, 3.795, -17.46], [3.601, 5.479, -17.397], [6.494, 6.637, -16.598], [5.678, 1.827, -16.285], [2.346, 8.12, -16.042], [0.297, 4.205, -14.766], [4.178, 4.551, -14.58], [2.294, 2.145, -13.479], [6.584, 6.258, -13.287], [6.53, 2.484, -13.221], [2.111, 6.366, -13.185], [8.587, 0.031, -13.074], [4.483, 8.637, -12.859], [-0.03, 4.389, -11.507], [4.378, 4.314, -11.446], [2.182, 1.359, -10.836], [6.575, 7.35, -10.746], [6.544, 1.348, -10.735], [2.143, 7.422, -10.7], [0.025, 2.111, -9.312], [4.361, 6.621, -9.3], [4.338, 2.075, -9.287], [-0.005, 6.613, -9.246], [-0.001, 0.021, -7.637], [-0.0, 4.346, -7.696], [4.358, -0.015, -7.632], [4.36, 4.355, -7.713], [6.537, 8.716, -6.152], [6.537, 4.358, -6.152], [2.179, 0.0, -6.152], [2.179, 4.358, -6.152], [6.537, 6.537, -4.608], [6.537, 2.179, -4.608], [2.179, 6.537, -4.608], [2.179, 2.179, -4.608], [8.716, 6.537, -3.064], [0.0, 2.179, -3.064], [4.358, 6.537, -3.064], [4.358, 2.179, -3.064], [0.0, 0.0, -1.532], [0.0, 4.358, -1.532], [4.358, 0.0, -1.532], [4.358, 4.358, -1.532], [6.537, 8.716, 0.0], [6.537, 4.358, 0.0], [2.179, 0.0, 0.0], [2.179, 4.358, 0.0], [6.537, 6.537, 1.544], [6.537, 2.179, 1.544], [2.179, 6.537, 1.544], [2.179, 2.179, 1.544], [8.716, 6.537, 3.088], [0.0, 2.179, 3.088], [4.358, 6.537, 3.088], [4.358, 2.179, 3.088], [0.0, 0.0, 4.62], [0.0, 4.358, 4.62], [4.358, 0.0, 4.62], [4.358, 4.358, 4.62], [6.537, 8.716, 6.152], [6.537, 4.358, 6.152], [2.179, 0.0, 6.152], [2.179, 4.358, 6.152], [6.472, 6.554, 7.731], [6.532, 2.163, 7.669], [2.194, 6.546, 7.718], [2.175, 2.176, 7.646], [0.059, 2.08, 9.244], [4.292, 2.055, 9.262], [7.495, 4.384, 9.317], [0.048, 6.674, 9.314], [4.296, 6.578, 9.514], [6.614, 0.044, 10.143], [5.373, 4.193, 10.546], [3.431, 0.075, 11.307], [7.874, 2.816, 12.168], [3.396, 2.948, 12.272], [1.37, 6.431, 12.257], [5.568, 6.178, 12.664], [1.466, 0.684, 12.895], [5.633, 0.703, 13.095], [7.995, 5.037, 14.359], [3.342, 5.247, 14.515], [8.029, 8.204, 14.597], [3.436, 8.418, 15.206], [1.369, 2.622, 15.373], [5.617, 3.27, 15.302], [1.231, 5.849, 16.71], [9.059, 0.036, 17.42], [3.778, 2.034, 17.406], [1.19, 2.767, 19.399], [6.274, 1.007, 18.875], [2.796, 8.522, 19.698], [8.388, 6.577, 19.82], [4.408, 4.74, 19.134]]}, "structure_relaxed_in_r2scan": {"lattice_angstrom": [[8.716, 0.0, 0.0], [0.0, 8.716, 0.0], [0.217, -3.073, 38.893]], "species": ["Sb", "Sb", "Ca", "Ca", "Ca", "Ca", "Ca", "Sb", "Sb", "Sb", "Sb", "Ca", "Ca", "Ca", "Ca", "Al", "Al", "Al", "Al", "Sb", "Sb", "Sb", "Sb", "Ga", "Ga", "Ga", "Ga", "Sb", "Sb", "Sb", "Sb", "Al", "Al", "Al", "Al", "Sb", "Sb", "Sb", "Sb", "Ga", "Ga", "Ga", "Ga", "Sb", "Sb", "Sb", "Sb", "Al", "Al", "Al", "Al", "Sb", "Sb", "Sb", "Sb", "Ga", "Ga", "Ga", "Ga", "Sb", "Sb", "Sb", "Sb", "Al", "Al", "Al", "Al", "Sb", "Sb", "Ga", "Sb", "Sb", "Ca", "Ga", "Ga", "Ca", "Ca", "Ca", "Ca", "Ga", "Sb", "Sb", "Sb", "Ca", "Ca", "Ca", "Ca", "Ca", "Sb", "Sb", "Ca", "Ca", "Ca", "Ca", "Ca"], "cartesian_positions_angstrom": [[7.863, 3.765, -17.512], [3.655, 5.403, -17.517], [6.535, 6.632, -16.707], [5.835, 1.674, -16.326], [2.322, 8.012, -16.245], [0.246, 4.296, -14.818], [4.217, 4.488, -14.683], [2.221, 2.321, -13.315], [6.558, 6.252, -13.309], [6.533, 2.471, -13.264], [2.152, 6.398, -13.264], [8.616, 0.024, -13.27], [4.419, 8.696, -13.046], [0.009, 4.359, -11.593], [4.357, 4.319, -11.524], [2.171, 1.351, -10.798], [6.555, 7.37, -10.827], [6.535, 1.324, -10.807], [2.154, 7.423, -10.771], [-0.011, 2.119, -9.324], [4.361, 6.604, -9.337], [4.361, 2.102, -9.306], [-0.009, 6.594, -9.316], [-0.004, 0.001, -7.67], [-0.002, 4.352, -7.707], [4.361, -0.014, -7.665], [4.36, 4.36, -7.714], [6.537, 8.716, -6.152], [6.537, 4.358, -6.152], [2.179, 0.0, -6.152], [2.179, 4.358, -6.152], [6.537, 6.537, -4.608], [6.537, 2.179, -4.608], [2.179, 6.537, -4.608], [2.179, 2.179, -4.608], [8.716, 6.537, -3.064], [0.0, 2.179, -3.064], [4.358, 6.537, -3.064], [4.358, 2.179, -3.064], [0.0, 0.0, -1.532], [0.0, 4.358, -1.532], [4.358, 0.0, -1.532], [4.358, 4.358, -1.532], [6.537, 8.716, 0.0], [6.537, 4.358, 0.0], [2.179, 0.0, 0.0], [2.179, 4.358, 0.0], [6.537, 6.537, 1.544], [6.537, 2.179, 1.544], [2.179, 6.537, 1.544], [2.179, 2.179, 1.544], [8.716, 6.537, 3.088], [0.0, 2.179, 3.088], [4.358, 6.537, 3.088], [4.358, 2.179, 3.088], [0.0, 0.0, 4.62], [0.0, 4.358, 4.62], [4.358, 0.0, 4.62], [4.358, 4.358, 4.62], [6.537, 8.716, 6.152], [6.537, 4.358, 6.152], [2.179, 0.0, 6.152], [2.179, 4.358, 6.152], [6.501, 6.53, 7.714], [6.519, 2.194, 7.711], [2.254, 6.54, 7.75], [2.209, 2.175, 7.701], [0.053, 2.032, 9.316], [4.337, 1.969, 9.292], [7.548, 4.357, 9.479], [0.05, 6.672, 9.303], [4.408, 6.597, 9.429], [6.584, 0.008, 10.34], [5.286, 4.222, 10.471], [3.133, -0.168, 12.089], [7.643, 2.827, 12.292], [3.245, 2.895, 12.215], [1.105, 6.426, 12.405], [5.228, 6.219, 12.703], [1.094, 0.8, 13.052], [5.461, 0.758, 13.291], [7.74, 5.106, 14.398], [3.099, 5.173, 14.601], [7.775, 8.234, 14.806], [3.202, 8.383, 15.334], [1.171, 2.636, 15.431], [5.441, 3.3, 15.419], [0.985, 5.751, 16.798], [9.024, -0.023, 17.573], [3.603, 2.006, 17.496], [1.045, 2.73, 19.549], [6.236, 1.17, 18.937], [2.756, 8.455, 19.764], [8.283, 6.554, 19.934], [4.392, 4.646, 19.211]]}}], "notes_on_the_results": {"notes": ["in cell 1 the two interfaces together are rich in the semiconductor's anions, as the search could choose among a face's endings and add atoms; a real contact with fewer to draw on could have another barrier", "in cell 1 none of the contact's atoms is clear of the semiconductor's, so the Fermi level is the reacted layer's, which needn't be a metal", "at electron barriers under 0.15 eV the Fermi level is inside r²SCAN's own conduction band, whose electrons may hold the barrier up", "in its cell the two crystals have mixed, so the interface isn't abrupt: the barrier there is that of the mixed layer found, and not of the contact's own crystal and face, and the interface energy includes the heat of that reaction, as far as this thin cell and short search let it go", "the search could add or remove atoms at the chemical potentials given, as if from a reservoir, and the interface energy includes what that gained; had the two crystals been their only source, with pure elements left over or the alloy's proportions shifted, the same cells would give −2.43 J/m², or less if those elements reacted in turn", "along (001) this ordered alloy is a stack of pure planes, and the search tried only three of each face's four endings, so which parent compound's layer meets the contact, and a surplus of up to a plane, may come from that limit or from only a slight preference"]}, "run_times": ["structure search with the learned potential PET-MAD (95 atoms): 362 s on 16 vCPUs (Intel Xeon).", "r²SCAN relaxation in our DFT code (95 atoms): 399 s on 16 vCPUs (Intel Xeon).", "r²SCAN single point in our DFT code (95 atoms): 696 s on 16 vCPUs (Intel Xeon)."]}